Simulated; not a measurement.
{"formula": "MgZn3O4", "space_group": "Cm", "property": "band gap under pressure", "method": {"name": "r²SCAN, from cells of slightly less and more volume with the shape and atoms relaxed, at 0 K", "program": "dft", "known_error": "In our tests of r²SCAN on nine mostly stiff crystals without moments, the gap's dE/d ln V was on average 1.0 eV from the measured one and its dE/dP 7 meV per GPa, though a soft crystal's error per GPa can be many times that."}, "notes": ["The remaining notes are on the crystal's structure and ground state.", "The gap of an oxide of Zn, Cd, In or tetravalent Sn in r²SCAN is often half the real one."], "structure": {"cell": {"a": 11.784, "b": 3.25, "c": 5.609, "beta": 118.43}, "sites": [["Mg", "2a", 0, 0, 0], ["Zn", "2a", 0.2474, 0, 0.9094], ["Zn", "2a", 0.4985, 0, 0.495], ["Zn", "2a", 0.7481, 0, 0.4147], ["O", "2a", 0.0565, 0, 0.7219], ["O", "2a", 0.3064, 0, 0.3042], ["O", "2a", 0.5571, 0, 0.2204], ["O", "2a", 0.8096, 0, 0.8084]], "relaxed_in": "r²SCAN", "starting_structure": "a calculated one from the Materials Project"}, "values": {"gap_slope_with_pressure_meV_per_GPa": 15.0, "gap_slope_with_log_volume_eV": -2.15, "least_direct_gap_slope_with_log_volume_eV": -2.15, "hydrostatic_bulk_modulus_GPa": 143}, "ground_state": {"method": "r²SCAN", "program": "dft", "energy_above_hull_meV_per_atom": 25, "band_gap_eV": 1.82, "magnetic_order": "none"}, "notes_on_the_results": {"notes": ["With 2% less and more volume (steps of 0.02 in ln V), and the shape and atoms relaxed, the pressure changes by +2.99 and −2.74 GPa, which is a bulk modulus of 143 GPa. Each 1% of volume changes a by 0.36%, b by 0.31% and c by 0.32%, and the angles too.", "The r²SCAN gap changes by +43 meV when squeezed and by −43 meV when stretched, so dE/d ln V is −2.15 eV and dE/dP is 15.0 meV per GPa.", "The gap stays direct, so the least direct gap has nearly the same slope."]}, "run_times": {"this_property": ["r²SCAN relaxation in a fixed cell, 7 runs (8 atoms, 384 k-points): from 5 s (1 step) to 17 s (4 steps) on 16 vCPUs, summing to 75 s.", "r²SCAN single point with band energies, 3 runs (8 atoms, 96 k-points): from 8 s (bands at 85 k-points) to 10 s (bands at 60 k-points) on 4 vCPUs (AMD EPYC), summing to 26 s.", "Together these used 22 vCPU-minutes."]}}